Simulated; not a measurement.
{"formula": "BaCaCdBi2", "space_group": "Cmc2_1", "property": "orbital make-up of the electronic states", "method": {"name": "r²SCAN+rVV10, with Löwdin's projections of the states", "program": "our DFT code", "known_error": "In our tests on 61 crystals, our DFT code and VASP agreed within 0.05 eV on a centre and 1 point on a share nine times in ten, but another choice of orbitals often changes a share by 10 to 60% of itself, and typically moves a centre by 0.1 eV, or by 0.3 for an early metal's d and 0.7 for a metal's p."}, "notes": ["Our DFT code projects the states on free atoms' orbitals, made orthogonal by Löwdin's method, and our own script averages over energy, so counts and shares are approximate.", "A shell's centre is the mean energy of the middle 80% of its filled states, over all its element's atoms, and its marks are the means around their 10% and 90% points. Its count includes its share of the bonds, so a formally empty shell has one too.", "In our tests against measurement (in arXiv:1505.05245 and arXiv:2007.11150), r²SCAN put the d states of Zn and Cd 1.6 to 3.2 eV too high.", "Energies are from the valence-band top, and states are counted down to −17 eV. A shell may have gaps between its marks, so its centre is a mean and needn't be a level. Weight in a distant band can pull a mark far out, and the centre too.", "The shares of the highest filled and the lowest empty state are means over any states that are degenerate with them. Those within 0.3 eV can differ, since a flatter band nearby can outweigh that state.", "The rest of the states lies in shells that aren't named, such as most elements' outer s, or in no orbital, as between the atoms. At the lowest empty state it is so large that the named shells are a poor description. Most metals' empty p shells aren't projected on, so their neighbours' counts and shares take in part of that weight.", "The empty d shells of Ba and Ca are projected on for the shares, and not for the counts.", "The d shells of Ba and Ca are wide enough to take in part of the neighbours' states, so their weight in the filled states can be too high.", "These states are calculated without spin–orbit coupling, which would split Ba 5p and Bi 6p, and could mix or swap the make-up of the band edges.", "The remaining notes are on the crystal's structure and ground state.", "Without spin–orbit coupling, the gap in r²SCAN+rVV10 of a compound of Pb, Bi or Po can be far wider than the real one, as it is in PbTe and Bi₂Te₃.", "With spin–orbit coupling a gap in r²SCAN+rVV10 is usually too narrow, so it needn't be nearer the real one than the gap without."], "values": {"filled_shells": {"Ba 5p": {"electrons_per_atom": 6.0, "centre_eV": -14.11, "lower_mark_eV": -14.2, "upper_mark_eV": -13.8}, "Cd 4d": {"electrons_per_atom": 10.0, "centre_eV": -9.1, "lower_mark_eV": -9.4, "upper_mark_eV": -8.9}, "Bi 6s": {"electrons_per_atom": 1.8, "centre_eV": -10.67, "lower_mark_eV": -11.0, "upper_mark_eV": -8.3}, "Bi 6p": {"electrons_per_atom": 4.8, "centre_eV": -1.93, "lower_mark_eV": -3.9, "upper_mark_eV": -0.9}}, "shares_within_0.3_eV_of_the_valence_band_top_percent": {"Bi 6p": 83, "Ba 5d": 6, "Ca 3d": 6, "Cd 4d": 1, "the rest": 4}, "shares_within_0.3_eV_of_the_conduction_band_bottom_percent": {"Ba 5d": 33, "Ca 3d": 29, "Bi 6p": 12, "Bi 6s": 3, "the rest": 23}, "shares_of_the_highest_filled_state_percent": {"Bi 6p": 87, "Ca 3d": 4, "Ba 5d": 2, "Cd 4d": 1, "Bi 6s": 1, "the rest": 6}, "shares_of_the_lowest_empty_state_percent": {"Bi 6p": 18, "Bi 6s": 16, "Ba 5d": 11, "Ca 3d": 10, "the rest": 45}}, "structure": {"cell": {"a": 4.834, "b": 18.937, "c": 7.513}, "sites": [["Ba", "4a", 0, 0.1981, 0], ["Ca", "4a", 0, 0.0186, 0.3079], ["Cd", "4a", 0, 0.406, 0.1375], ["Bi", "4a", 0, 0.1672, 0.516], ["Bi", "4a", 0, 0.4391, 0.5305]], "relaxed_in": "r²SCAN+rVV10", "starting_structure": "a calculated one, made by putting other elements into a structure from the Materials Project or the Crystallography Open Database and relaxing it with the learned potential PET-OMat"}, "ground_state": {"method": "r²SCAN+rVV10", "program": "our DFT code", "energy_above_hull_meV_per_atom": 0, "magnetic_order": "none"}, "notes_on_the_results": {"notes": ["The highest energy at which Ba 5p holds most of the states is −13.96 eV, and the next band begins 2.60 eV above that."]}, "run_times": {"this_property": ["Our DFT code, r²SCAN+rVV10 single point with density of states, 2 runs (10 atoms, 144 k-points, 1,152-point k-mesh for the density of states): 2.2 to 2.3 min each on 16 vCPUs (Intel Xeon).", "Of these, the runs added for the analysis of the shells (methods run: r²SCAN+rVV10) used 36 vCPU-minutes.", "Of these, the runs added for the analysis of the band edges (methods run: r²SCAN+rVV10) used 37 vCPU-minutes.", "A calculation may also rest on runs that weren't added for it."]}}